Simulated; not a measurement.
{"formula": "GaPSeS3", "space_group": "P1", "property": "large polarons", "method": {"name": "r²SCAN, by Fröhlich's model and Feynman's solution of it, from the band masses, the Born charges and the vibrations at Γ", "program": "dft", "known_error": "In our tests on six simple semiconductors and halides, the electrons' coupling lay within 20% of the value that follows from measurements in five (listed by Devreese, arXiv:cond-mat/0004497) and was half of it in CuCl (whose measured phonon we took from memory), and holes, edges of d or f bands and compounds of Pb, Bi or Po weren't tested."}, "notes": ["Spin–orbit coupling is left out. Where an edge is made of the levels of Se, other than s levels, it can change that carrier's mass severalfold, and the other values change with the mass.", "Masses are in electron masses, at the polar phonons' energy from each band edge, and α is the Fröhlich coupling. The model leaves out short-range forces, which can trap a carrier whatever its α.", "Here k is in the reciprocal vectors of the cell that is given.", "The remaining notes are on the crystal's structure and ground state.", "The gap in r²SCAN is typically 20 to 30% too narrow, by our tests."], "values": {"electron_frohlich_coupling": 1.26, "electron_polaron_binding_meV": 44, "electron_polaron_mass_m_e": 1.2, "hole_frohlich_coupling": 1.19, "hole_polaron_binding_meV": 42, "hole_polaron_mass_m_e": 1.1, "mean_longitudinal_polar_phonon_meV": 35}, "structure": {"cell": {"a": 5.611, "b": 5.718, "c": 5.937, "alpha": 117.49, "beta": 118.06, "gamma": 90.1}, "sites": [["Ga", "1a", 0, 0, 0], ["P", "1a", 0.2567, 0.7616, 0.5057], ["Se", "1a", 0.8854, 0.4092, 0.2509], ["S", "1a", 0.1543, 0.0935, 0.7446], ["S", "1a", 0.3552, 0.8577, 0.2605], ["S", "1a", 0.5937, 0.6569, 0.7444]], "relaxed_in": "r²SCAN", "starting_structure": "a calculated one from the Open Quantum Materials Database"}, "ground_state": {"method": "r²SCAN", "program": "dft", "energy_above_hull_meV_per_atom": 3, "magnetic_order": "none"}, "notes_on_the_results": {"notes": ["ε∞ is 5.47 and ε₀ is 8.19, and 1/ε∞ − 1/ε₀, as a mean over directions, is 0.0607. The longitudinal polar modes that screen most lie between 13 and 69 meV. One mean stands for them only roughly.", "Electrons, at the zone-boundary point k = (0, 0, 0.5): the conductivity mass is 0.96, and α uses ⟨√m⟩² = 1.0. Summed over the polar modes, α is 1.26, and with a mean phonon of 35 meV the length √(ħ/2mω) is 10.4 Å. The polaron is bound by 44.4 meV, and its mass is 1.2.", "Holes, at the zone-boundary point k = (0.5, −0.5, 0): the conductivity mass is 0.85, and α uses ⟨√m⟩² = 0.89. Summed over the polar modes, α is 1.19, and with a mean phonon of 35 meV the length √(ħ/2mω) is 11.1 Å. The polaron is bound by 41.6 meV, and its mass is 1.1. Another valley at a point near k = (0.01, 0.65, −0.31), 0.13 eV further from the gap, is left out."]}, "run_times": {"this_property": ["r²SCAN DFPT Γ-point phonons, permittivity and Born charges with their ground state (6 atoms, 120 k-points, further k-points of its own for the field's response): 30 s on 16 vCPUs (AMD EPYC).", "r²SCAN single point with band energies, 5 runs (6 atoms, 4×4×4 k-mesh): from 10 s (bands at 15 k-points) to 21 s (bands at 189 k-points) on 4 vCPUs (AMD EPYC), summing to 73 s.", "Together these used 13 vCPU-minutes."]}}